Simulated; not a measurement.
{"formula": "K2AgAuF6", "space_group": "I4/mmm", "property": "refractive index and optical absorption", "method": {"name": "r²SCAN by independent particles, moved to HSE06's gap, without excitons, local fields, phonons or spin–orbit coupling", "program": "dft", "known_error": "In our tests on 54 crystals with direct gaps over 1.2 eV, it missed the refractive index measured below the gap by 3% on average, while Abbe numbers were about a quarter too high, and absorption near the edge was often only half the measured."}, "notes": ["Coordinates of k are in the reciprocal axes of the conventional cell.", "The remaining notes are on the crystal's structure and ground state.", "r²SCAN puts Cu's and Ag's filled d levels too high, so such a compound's gap is typically 1 to 2 eV too narrow, and can close."], "caution": "Some of these results are doubtful; see the notes after them.", "values": {"refractive_index_at_long_wavelengths": 2.6, "electronic_permittivity": 7.14, "refractive_index_at_589_nm": 1.1, "refractive_index_at_589_nm_by_polarisation": {"across c": 0.77, "along c": 1.75}, "birefringence_at_long_wavelengths": 1.303, "birefringence_at_589_nm": 0.978, "abbe_number": null, "onset_of_direct_absorption_at_1_per_μm_eV": 1.1, "onset_above_band_gap_eV": 0.14, "onset_of_direct_absorption_at_10_per_μm_eV": 1.19, "direct_absorption_at_589_nm_per_μm": 34, "efficiency_of_an_ideal_solar_cell_0.5_μm_thick_by_direct_absorption_percent": 27.0}, "structure": {"cell": {"a": 6.076, "c": 9.486}, "sites": [["K", "4d", 0, 0.5, 0.25], ["Ag", "2a", 0, 0, 0], ["Au", "2b", 0, 0, 0.5], ["F", "4e", 0, 0, 0.2252], ["F", "8h", 0.2681, 0.2681, 0]], "relaxed_in": "r²SCAN", "starting_structure": "a calculated one from the Open Quantum Materials Database"}, "ground_state": {"method": "r²SCAN", "program": "dft", "energy_above_hull_meV_per_atom": 67, "magnetic_order": "none"}, "notes_on_the_results": {"notes": ["Every transition is moved up by 0.66 eV, which makes the least direct gap 1.10 eV, as in HSE06. The band gap in HSE06 is 0.96 eV, and without phonons nothing is absorbed between the two.", "The transition across r²SCAN's least direct gap, at a point near k = (0.44, 0, 0), is weak: its Kane energy 2|p|²/m is 0.79 eV, as a mean over polarisations (1.2 across c and 0.00 along c). The first transition at that point whose mean Kane energy is 1 eV or more lies 1.26 eV higher. But absorption is strong just above that gap, so the transition across the least direct gap doesn't describe the edge.", "Some polarisation reaches 1 per μm at 1.10 eV, and at 1.36 eV all of them do, a spread of 0.26 eV. By axis, it is first reached at 1.10 eV across c and 1.36 eV along c.", "Up to 8 eV, the mean ε₂, smoothed by 0.1 eV, has peaks of 12 at 1.7 eV, 4.5 at 2.5 eV, 0.84 at 5.7 eV and 2.3 at 7.4 eV.", "Light of 589 nm lies above the direct gap, so the index there is the real part of a complex one, which we haven't tested and which can change fast with the wavelength. The mean index doesn't rise from 656 nm to 486, where it is 2.07 and 1.57, so it has no Abbe number.", "The mean indices, the absorption, its onsets and the efficiency are from n and k averaged over the three principal polarisations, whose permittivities are the eigenvalues of the complex tensor. The electronic permittivity is the mean of those eigenvalues in the static limit, and so needn't be the mean index squared. At 589 nm the three polarisations have indices of 0.77, 0.77 and 1.75, and coefficients 4πk/λ of 50, 50 and 3.5 per μm. Where the polarisations differ much, a real film or powder can be far from their mean, depending on its grains' size and orientation. For the first and second polarisations, ε₁ is negative, and a flat face would reflect 64% of the light, so the coefficient says how fast light dies away inside the crystal, and not how much of a beam is absorbed. Strong transitions at lower photon energies push at least one polarisation's ε₁ near or below zero there. Local fields and those transitions' lifetimes would move and weaken that resonance, so the values at this wavelength are only rough.", "Sunlight (AM1.5G) offers 50.6 mA/cm² above the band gap of 0.96 eV, of which a film 500 nm thick on a mirror, with no reflection at its front, absorbs 44.2 by direct transitions. With only the radiative loss of a perfect absorber with that gap, a film's efficiency would be 27.0%. That is as uncertain as the absorption near the edge.", "The shift exceeds the gap that it corrects, so the strength of the absorption near the edge is uncertain. If p, d or f levels of Au form a band edge, spin–orbit coupling mixes them, which can brighten a weak or forbidden transition, though not one that parity forbids, and can shrink the spread between polarisations.", "Spin–orbit coupling, which is left out, widens the band gap by 0.05 eV, but hardly changes the least direct one.", "The onsets share the error of HSE06's gap. In our one test on a compound with trivalent Cu, Ag or Au, the mixed-valent AgO, HSE06's gap was a few tenths of an eV narrower than the measured one. But that measurement is probably of its wider, direct gap, so the test may show no error. HSE06 often overstates other metals' gaps between d levels."]}, "run_times": {"this_property": ["HSE06 single point with band energies (10 atoms, 5×5×5 k-mesh, bands at 5 k-points): 12 s on 16 vCPUs (AMD EPYC).", "HSE06 single point (10 atoms, 5×5×5 k-mesh): 21 s on 16 vCPUs (Intel Xeon).", "r²SCAN single point with independent-particle optics (10 atoms, 200 k-points, 100-point k-mesh for the optics, 85 bands, k·p interpolation between the k-points): 64 s on 4 vCPUs (Intel Xeon).", "r²SCAN single point with independent-particle optics (10 atoms, 200 k-points, 1 k-point for the optics, 13 empty bands): 26 s on 4 vCPUs (Intel Xeon).", "Together these used 15 vCPU-minutes."]}}